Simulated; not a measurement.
{"formula": "CuZn2(AsO4)2", "space_group": "P-1", "property": "dielectric response", "method": {"name": "r²SCAN finite displacements for the vibrations and the Born charges, by forces and Berry phases, and HSE06 perturbation theory for the electronic permittivity, at 0 K, in its magnetic order", "program": "dft", "known_error": "In our tests of this method on magnetic insulators in which HSE06 gave a value, most of them with a U, the electronic permittivity was typically 5% from the measured one (12 crystals, whose mean errors reached 10%), and the static one typically 7% (15, many measured at room temperature, whose mean errors reached 21%)."}, "notes": ["The indices and the reflectance, at normal incidence, hold well below the gap and above the vibrations, and the polarisability is by Clausius and Mossotti's relation. A single permittivity is a mean over directions, and the single index and the reflectance follow from the mean electronic permittivity. The principal indices are listed lowest first, and the birefringence is their spread.", "Tensors have x along a and y in the plane of a and b, and a Born tensor is that of the atom at its site's listed position, with a row for each direction of the field. An element's sites are numbered in the structure's order.", "The listed frequencies are harmonic, at Γ and transverse, with each degenerate set given once. Stability away from Γ wasn't calculated.", "The remaining notes are on the crystal's structure and ground state.", "r²SCAN can choose the wrong magnetic order, or give one to a crystal that really has none."], "caution": "Some of these results are doubtful; see the notes after them.", "structure": {"cell": {"a": 5.072, "b": 5.303, "c": 6.69, "alpha": 69.7, "beta": 86.91, "gamma": 67.95}, "sites": [["Cu", "1a", 0, 0, 0], ["Zn", "2i", 0.2707, 0.2364, 0.3132], ["As", "2i", 0.3639, 0.3602, 0.7752], ["O", "2i", 0.1319, 0.6985, 0.6521], ["O", "2i", 0.2329, 0.2073, 0.0068], ["O", "2i", 0.3164, 0.6284, 0.1666], ["O", "2i", 0.4096, 0.1543, 0.6215]], "relaxed_in": "r²SCAN", "starting_structure": "a measured one from the Crystallography Open Database"}, "values": {"static_permittivity": 8.11, "electronic_permittivity": 3.33, "ionic_permittivity": 4.79, "refractive_index": 1.82, "principal_refractive_indices": [1.77, 1.825, 1.875], "birefringence": 0.104, "reflectance_below_the_gap": 0.085, "electronic_polarisability_Å3_per_formula_unit": 16.2, "static_permittivity_tensor": [[7.35, -0.1, 0.35], [-0.1, 7.9, 0.78], [0.35, 0.78, 9.08]], "electronic_permittivity_tensor": [[3.46, -0.04, 0.1], [-0.04, 3.33, -0.07], [0.1, -0.07, 3.19]], "born_charges_e": [{"site": "Cu", "mean": 1.88, "tensor": [[2.47, -0.13, 0.49], [0.04, 1.95, -0.36], [0.18, -0.62, 1.21]]}, {"site": "Zn", "mean": 2.43, "tensor": [[2.21, 0.07, 0.09], [-0.23, 2.5, 0.09], [0.26, 0.12, 2.57]]}, {"site": "As", "mean": 3.57, "tensor": [[3.89, -0.17, -0.25], [-0.09, 3.38, -0.12], [0.04, 0.23, 3.43]]}, {"site": "O1", "mean": -1.62, "tensor": [[-1.82, 0.46, -0.08], [0.52, -1.75, 0.24], [-0.14, 0.16, -1.28]]}, {"site": "O2", "mean": -1.73, "tensor": [[-1.89, -0.31, 0.51], [-0.26, -1.37, 0.05], [0.35, 0.12, -1.92]]}, {"site": "O3", "mean": -1.75, "tensor": [[-2.4, -0.04, -0.34], [-0.06, -1.55, 0.32], [-0.36, 0.32, -1.3]]}, {"site": "O4", "mean": -1.84, "tensor": [[-1.22, 0.06, -0.17], [0.09, -2.18, -0.4], [-0.23, -0.64, -2.1]]}], "infrared_active_frequencies_cm-1": [110, 147, 176, 178, 210, 234, 239, 277, 309, 336, 427, 465, 506, 554, 759, 775, 803, 860], "permittivity_that_each_adds": [0.13, 0.73, 0.38, 0.47, 0.79, 0.33, 0.08, 0.2, 0.09, 0.05, 0.29, 0.25, 0.29, 0.12, 0.19, 0.21, 0.06, 0.11], "other_optical_frequencies_cm-1": [96, 110, 142, 155, 177, 204, 236, 280, 342, 370, 398, 466, 507, 520, 755, 787, 849, 871], "highest_polar_longitudinal_frequency_cm-1": 918}, "measured": ["Measured: refractive index 1.795 (at 589 nm, least principal value).", "Measured: refractive index 1.842 (at 589 nm, middle principal value).", "Measured: refractive index 1.842 (stranskiite, at 589 nm, middle principal value)."], "ground_state": {"method": "r²SCAN", "program": "dft", "energy_above_hull_meV_per_atom": 0, "magnetic_order": "antiferromagnetic"}, "notes_on_the_results": {"notes": ["Perturbation theory here doesn't take r²SCAN with spin, so the electronic permittivity is HSE06's, on the same structure. The field's k-mesh was a little too coarse. So HSE06's response is corrected by half of the change that PBEsol+U shows from that mesh to a converged one, since HSE06's electronic permittivity changed by about that share in our tests. Uncorrected, the mean electronic permittivity is 3.30.", "Of the 4.79 that the ions add to the mean permittivity, 0.79 comes from the vibration at 210 cm⁻¹ (kinetic energy 41% O, 35% Zn and 20% Cu), 0.73 from that at 147 cm⁻¹ (51% Zn, 28% O and 13% Cu) and 0.47 from that at 178 cm⁻¹ (52% Zn, 21% O, 13% Cu and 13% As). The lowest vibration that adds 0.1 or more is at 110 cm⁻¹ (67% Cu and 20% O), and adds 0.13. The polar vibrations' mean frequency, weighted by what each adds and taken over inverse squares, is 212 cm⁻¹.", "The lowest optical vibration's kinetic energy is 41% Zn, 36% O and 23% As, and the highest one's 89% O and 11% As.", "The structure's symmetry forbids piezoelectricity.", "For comparison, the crystal was relaxed again and calculated wholly in PBEsol, with a U of 7 eV on Cu. Its volume there is 0.5% larger. That gives a mean electronic permittivity of 4.04 and a static one of 9.20, with the lowest vibration at 90 cm⁻¹. That relaxation, and any run in PBEsol with phonons or Berry phases, count in this record's times, but not in its values.", "The remaining notes are on the crystal's structure and ground state.", "Without a U, the gap in r²SCAN of a compound with moments on an open d shell can be several times too narrow."]}, "run_times": {"this_property": ["r²SCAN finite-difference Γ-point phonons with their ground state (26 atoms, 60 k-points, spin-polarised): 53 min on 16 vCPUs (AMD EPYC).", "r²SCAN single point with Berry-phase polarisation, 40 runs (26 atoms, 90 k-points, spin-polarised): 1.7 to 4.0 min each on 16 vCPUs (AMD EPYC), summing to 2.1 h.", "HSE06 single point (26 atoms, 18 k-points, spin-polarised): 45 s on 16 vCPUs (AMD EPYC).", "HSE06 DFPT permittivity and Born charges with their ground state (26 atoms, 18 k-points, spin-polarised): 25 min on 32 vCPUs (AMD EPYC).", "PBEsol+U single point, 4 runs (26 atoms, spin-polarised): from 7 s (36 k-points) to 25 s (144 k-points) on 16 vCPUs (AMD EPYC), summing to 64 s.", "PBEsol+U search for the lowest filling of the orbitals (26 atoms, 12 k-points, spin-polarised, light settings): 19 s on 4 vCPUs (AMD EPYC).", "PBEsol+U single point with band energies, 5 runs (26 atoms, 144 k-points, spin-polarised): from 22 s (bands at 15 k-points) to 44 s (bands at 129 k-points) on 16 vCPUs (AMD EPYC), summing to 2.5 min.", "PBEsol+U DFPT permittivity and Born charges with their ground state (26 atoms, 18 k-points, spin-polarised): 2.4 min on 16 vCPUs (AMD EPYC).", "PBEsol+U DFPT permittivity and Born charges with their ground state (26 atoms, 60 k-points, 240-point k-mesh for the field's response in a reduced basis, spin-polarised): 8.4 min on 32 vCPUs (AMD EPYC).", "PBEsol+U relaxation (26 atoms, 36 k-points, spin-polarised, 6 steps): 11 s on 16 vCPUs (AMD EPYC).", "PBEsol+U DFPT Γ-point phonons, permittivity and Born charges with their ground state (26 atoms, 60 k-points, 240-point k-mesh for the field's response in a reduced basis, spin-polarised): 49 min on 32 vCPUs (AMD EPYC).", "Together these used 93 vCPU-hours."]}}